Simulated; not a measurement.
{"formula": "MgNiIn4", "space_group": "I4/mcm", "property": "electric field gradients and quadrupole couplings", "method": {"name": "r²SCAN", "program": "dft", "known_error": "In our tests on 74 crystals, 83 quadrupole couplings of various elements lay typically 10% from the measured ones, and within 25% four times in five, though small ones can be far off."}, "notes": ["The gradients are for atoms at rest. Vzz is the tensor's principal value of largest size. A coupling is the size of eQVzz/h, for the isotope's tabulated quadrupole moment Q (Stone, IAEA, INDC(NDS)-0833, 2021).", "Spin–orbit coupling is left out, which can move the gradients at and beside In. In our tests it moved some heavy elements' by next to nothing, and Bi's in Bi₂Se₃ by over half."], "caution": "Some of these results are doubtful; see the notes after them.", "values": {"sites": {"Mg": {"Vzz_1e21_V_per_m2": -1.72, "asymmetry": 0.0, "isotope": "25Mg", "quadrupole_coupling_size_MHz": 8.3, "highest_NQR_line_MHz": 2.49}, "Ni": {"Vzz_1e21_V_per_m2": null}, "In": {"Vzz_1e21_V_per_m2": -6.41, "asymmetry": 0.9, "Vzz_axis": "at right angles to c", "isotope": "115In", "quadrupole_coupling_size_MHz": 120, "highest_NQR_line_MHz": 18.6}}}, "structure": {"cell": {"a": 6.787, "c": 11.043}, "sites": [["Mg", "4c", 0, 0, 0], ["Ni", "4a", 0, 0, 0.25], ["In", "16l", 0.1591, 0.6591, 0.142]], "relaxed_in": "r²SCAN", "starting_structure": "a calculated one from the Alexandria database"}, "ground_state": {"method": "r²SCAN", "program": "dft", "energy_above_hull_meV_per_atom": 34, "magnetic_order": "none"}, "notes_on_the_results": {"notes": ["In 10²¹ V/m², Vzz comes out as +0.34 (asymmetry 0.00) at Ni. That isn't given as a value, since it changes much with the k-points.", "By Löwdin's projections, In's p orbital along the axis of Vzz holds 0.84 electrons, and the two across it 0.67 each on average. These counts move charge from anions to cations, so they compare only between sites with like neighbours, and to about 0.03 electron. In our tests an imbalance of under 0.2 electron followed the gradient poorly.", "At Mg, a coarser mesh of k-points may change the gradient by up to a quarter, or by 0.04 × 10²¹ V/m² where it is small.", "Where the asymmetry is near 1, Vzz's sign and axis say little.", "The remaining notes are on the crystal's structure and ground state.", "Learned potentials relaxed some other structures of this formula and put them higher, and DFT didn't calculate them, so one may still be lower."]}, "run_times": {"this_property": ["r²SCAN single point with electric field gradients (12 atoms, 800 k-points): 12 s on 16 vCPUs (AMD EPYC).", "r²SCAN single point with electric field gradients (12 atoms, 432 k-points): 27 s on 4 vCPUs (AMD EPYC).", "r²SCAN single point (12 atoms, 432 k-points): 38 s on 4 vCPUs (AMD EPYC).", "Together these used 7.5 vCPU-minutes."]}}